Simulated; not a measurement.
{"formula": "ScMgRu4Ga2", "space_group": "P4/mmm", "property": "magnetic ordering temperature, exchange couplings and magnons", "method": {"name": "r²SCAN linear response, with a classical Monte Carlo", "program": "The DFT code and UppASD 6.0.2"}, "notes": ["The spins are turned slightly, with all the electrons free to relax, and the energy is mapped on E = −Σ J e·e over pairs of unit vectors, so a positive J favours parallel spins.", "The Curie–Weiss temperature is much rougher than an ordering temperature, and can have the wrong sign where couplings compete.", "A coupling's neighbours are the number of such pairs that an atom of its first site has, on average."], "caution": "Some of these results are doubtful; see the notes after them.", "values": {"curie_temperature_K": 128, "mean_field_temperature_K": 199, "curie_weiss_temperature_K": 199, "model_keeps_the_order": true, "magnon_bandwidth_meV": 403, "mean_spins_with_what_they_induce_μB": {"Ru": 0.49}, "chief_couplings": [{"pair": "Ru–Ru", "distance_Å": 2.94, "neighbours": 1, "J_meV": 16.0}, {"pair": "Ru–Ru", "distance_Å": 3.08, "neighbours": 4, "J_meV": 6.3}, {"pair": "Ru–Ru", "distance_Å": 3.16, "neighbours": 1, "J_meV": 3.6}, {"pair": "Ru–Ru", "distance_Å": 4.26, "neighbours": 4, "J_meV": 1.4}, {"pair": "Ru–Ru", "distance_Å": 4.36, "neighbours": 4, "J_meV": 0.6}, {"pair": "Ru–Ru", "distance_Å": 5.38, "neighbours": 2, "J_meV": 2.0}, {"pair": "Ru–Ru", "distance_Å": 5.38, "neighbours": 2, "J_meV": 1.5}]}, "structure": {"cell": {"a": 4.359, "c": 6.098}, "sites": [["Sc", "1a", 0, 0, 0], ["Mg", "1d", 0.5, 0.5, 0.5], ["Ru", "4i", 0, 0.5, 0.2588], ["Ga", "1b", 0, 0, 0.5], ["Ga", "1c", 0.5, 0.5, 0]], "relaxed_in": "r²SCAN", "starting_structure": "a calculated one from the Open Quantum Materials Database"}, "ground_state": {"method": "r²SCAN", "program": "dft", "energy_above_hull_meV_per_atom": 117, "magnetic_order": "ferromagnetic", "kind_of_order_is_decided_in_this_method": false}, "notes_on_the_results": {"notes": ["In this calculation it is a metal.", "All of one atom's couplings add up to: Ru +51.5 meV. The model fades them out between 12 and 24 Å, and each sum is of the faded ones, though the chief couplings are given whole.", "In the model this order is stable against every small turn, so no spiral, canting or other order lies lower.", "Moments this small change their size as they turn, which the model leaves out, so the temperatures may be wrong by a factor of two or more.", "The magnons are from linear spin-wave theory without anisotropy, and the stiffness D of ħω = Dq² is 114 meV Å², the geometric mean of three principal values that run from 44 to 180. That is an exchange stiffness A of 0.77 pJ/m. But the long waves depend too much on distant couplings for that to be given as a value. The higher magnons would be broadened by the electrons' spin flips. The model holds these small moments at a fixed size, so its magnons may be far off.", "The response is on a k-mesh of 864 points, with a smearing of 0.1 eV.", "A metal's distant couplings converge slowly. In our test on 142 metals of up to 16 atoms, by the force theorem, a k-mesh 1.5 times as fine, with the couplings faded out by 36 Å, changed the mean-field temperature by a median 1%. It changed those stiffnesses and magnon speeds that we would give as values by a median 3%, and one in ten by over 14%, and it reversed the order's stability against small turns in 9 of the metals.", "The remaining notes are on the crystal's structure and ground state.", "The magnetic order is undecided, since the lowest states are too close to rank with confidence. DFT often gives a metal weak moments that the real one lacks, so this one's may not be real.", "The ground state leaves out spin–orbit coupling, which is strong on Ru, and can change or remove the moments, and with them the order and any gap."]}, "run_times": {"this_property": ["r²SCAN single point (8 atoms, 108 k-points, spin-polarised, light settings): 11 s on 4 vCPUs (Intel Xeon).", "r²SCAN single point with exchange couplings (8 atoms, 864 k-points, spin-polarised): 15 min on 8 vCPUs (Intel Xeon).", "UppASD, classical Heisenberg Monte Carlo temperature scan with the model's ground state and spin waves (4 spins and 3,956 couplings per cell, supercells of some thousands of spins): 6.9 min on 4 vCPUs (AMD EPYC).", "Together these used 2.5 vCPU-hours."]}}